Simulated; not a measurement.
{"formula": "AgScP2S6", "space_group": "P-31c", "property": "self-trapping of a carrier as a small polaron", "of": {"carrier": "electron"}, "method": {"name": "r²SCAN+rVV10 supercell at one k-point, searched from several distortions in PBEsol, with the carrier's self-interaction avoided by taking its energy from an orbital of the distorted, neutral cell and its forces from a run with a twentieth of it, and corrected for the cell's size", "program": "VASP 6.6.1, with our DFT code for the permittivities, and pydefect 0.10.1 for the correction", "known_error": "In 34 cases in oxides and halides, of which only three were free holes, it agreed with measurement on whether a carrier traps itself."}, "notes": ["The remaining notes are on the crystal's structure and ground state.", "r²SCAN+rVV10 puts Cu's and Ag's filled d levels too high, so such a compound's gap is typically 0.6 to 1.1 eV too narrow, and can close."], "caution": "Some of these results are doubtful; see the notes after them.", "structure": {"cell": {"a": 6.163, "c": 12.914}, "sites": [["Ag", "2c", "1/3", "2/3", 0.25], ["Sc", "2a", 0, 0, 0.25], ["P", "4f", "1/3", "2/3", 0.6644], ["S", "12i", 0.0303, 0.3383, 0.6209]], "relaxed_in": "r²SCAN+rVV10", "starting_structure": "a measured one from the Crystallography Open Database"}, "values": {"trapping_energy_eV": null}, "ground_state": {"method": "r²SCAN+rVV10", "program": "our DFT code", "energy_above_hull_meV_per_atom": 0, "magnetic_order": "none"}, "notes_on_the_results": {"notes": ["The supercell has 60 atoms, and its images lie 10.7 Å apart. In that cell, at one mean-value k-point, away from Γ, VASP relaxed four starting distortions with PBEsol, and then with r²SCAN+rVV10 the two lowest that stayed localised. In r²SCAN+rVV10, at that k-point, the undistorted cell's lowest empty orbital is 72% on Sc, 14% on S and 9% on P, counting only what lies within spheres about the atoms, which would miss much of it if it is s-like. The electron's level is the energy of the lowest empty orbital of the distorted, neutral cell.", "The numbers below aren't settled, and the electron may not be trapped at all, since it is spread over many atoms, and bound only by the correction for the cell's size.", "The electron may trap itself, but gains only 0.06 eV over a free one at the conduction-band bottom, which is within this method's error. Its level lies 0.45 eV below that edge, and the distortion costs 0.39 eV of that. But here the electron lies on a row of Sc atoms, 6.11 to 6.21 Å apart, that runs right through the supercell and its images, though the correction for the cell's size takes it for a point charge. So its shape and its level's depth can't be trusted, and its gain is probably too large. In Ca₃SrO₄, the one oxide whose holes we tested for this, in PBEsol, larger cells lowered the gain by up to 0.1 eV.", "23% of its orbital is on one Sc, with 34% in all on two more Sc and 11% on one P, up to 6.1 Å away. The first Sc's 6 bonds to S, of 2.60 Å, change by between −0.09 and +0.06 Å.", "These energies already include pydefect's correction for the cell's small size, mostly for the ions' polarisation beyond it. It lowers the electron's energy by 0.11 eV and deepens its level by 0.23 eV, but those parts depend on the supercell, and only the totals belong to the crystal. The correction uses a high-frequency permittivity of 4.5 to 7.0 by axis, and a static permittivity of 5.4 to 12.4 by axis.", "Other starting structures left the electron on a row of Sc atoms, 6.07 to 6.21 Å apart, that runs right through the supercell and its images, 0.02 eV higher (too little to tell which is truly lower).", "Hopping barrier: not settled, since at a hop's midpoint the carrier spreads too far for this cell to show whether it is still bound."]}, "run_times": {"this_property": ["Our DFT code, r²SCAN single point, 2 runs (20 atoms): 9 s (32 k-points) and 14 s (108 k-points) on 4 vCPUs (AMD EPYC).", "Our DFT code, r²SCAN single point with band energies, 3 runs (20 atoms, 32 k-points): from 7 s (bands at 31 k-points) to 9 s (bands at 26 k-points) on 16 vCPUs (AMD EPYC), summing to 24 s.", "Our DFT code, r²SCAN DFPT Γ-point phonons, permittivity and Born charges with their ground state (20 atoms, 48 k-points, further k-points of its own for the field's response): 64 s on 16 vCPUs (AMD EPYC).", "pydefect, finite-size charge corrections, 6 runs: 2 to 6 s each on 4 vCPUs (AMD EPYC), summing to 22 s."]}}